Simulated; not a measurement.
{"formula": "Ba2GaSb2", "space_group": "C2/m", "property": "plasma frequency and Fermi velocity", "method": {"name": "r²SCAN+rVV10", "program": "The DFT code and BoltzTraP2 26.3.1", "known_error": "In our tests on 28 metals, its plasma frequencies missed the measured ones by 13% in the median and were mostly too high, most of all in the magnets Fe and FeSn, at 1.7 and 2.6 times the measured."}, "notes": ["BoltzTraP2 interpolated the bands from 481 irreducible k-points. The sums over the Fermi surface are at 300 K, without spin–orbit coupling. The plasma frequency is Drude's, unscreened. All electrons are taken to have one mean free path λ, which isn't calculated. Correlations that make electrons heavier are left out."], "values": {"plasma_frequency_eV": 2.04, "rms_fermi_velocity_1e5_m_per_s": 2.98, "resistivity_times_mean_free_path_1e-16_ohm_m2": 38.1, "lowest_plasma_frequency_eV": 0.96, "highest_plasma_frequency_eV": 2.78, "resistivity_times_mean_free_path_along_best_axis_1e-16_ohm_m2": 22.1, "resistivity_times_mean_free_path_along_worst_axis_1e-16_ohm_m2": 131}, "structure": {"cell": {"a": 12.857, "b": 4.519, "c": 13.156, "beta": 114.35}, "sites": [["Ba", "4i", 0.0786, 0, 0.4117], ["Ba", "4i", 0.3322, 0, 0.8557], ["Ga", "4i", 0.4265, 0, 0.217], ["Sb", "4i", 0.0768, 0, 0.8963], ["Sb", "4i", 0.3285, 0, 0.359]], "relaxed_in": "r²SCAN+rVV10", "starting_structure": "a calculated one from the Alexandria database"}, "ground_state": {"method": "r²SCAN+rVV10", "program": "dft", "energy_above_hull_meV_per_atom": 100, "magnetic_order": "none"}, "notes_on_the_results": {"notes": ["The plasma frequency is 2.78 eV along b, 1.97 at 13° from the normal to the ab plane and 0.96 at 13° from a, with a root mean square of 2.04. On their own k-mesh, these sums have 0.62 states per eV and atom at the Fermi level.", "The resistivity times λ is 22.1 × 10⁻¹⁶ Ω m² along b, 38.8 at 16° from the normal to the ab plane and 131 at 16° from a, with a harmonic mean of 38.1."]}, "run_times": {"this_property": ["r²SCAN+rVV10 single point with band energies, 5 runs (10 atoms, 135 k-points): from 15 s (bands at 69 k-points) to 36 s (bands at 481 k-points) on 16 vCPUs (Intel Xeon), summing to 2.3 min.", "BoltzTraP2, band interpolation and Boltzmann transport, 3 runs (10 atoms, 5 bands): from 3 s (69 irreducible k-points) to 5 s (481 irreducible k-points) on 4 vCPUs (Intel Xeon), summing to 11 s.", "Together these used 37 vCPU-minutes."]}}